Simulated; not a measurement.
{"formula": "CsF3", "space_group": "R-3m", "property": "effective masses", "method": {"name": "r²SCAN without spin–orbit coupling or phonons, as the bare bands' conductivity masses, averaged over each edge's carriers at 300 K", "program": "The DFT code and BoltzTraP2 26.3.1", "known_error": "We have no test on bands as narrow as its holes', whose masses depend strongly on the functional, and whose real carriers often hop as small polarons, while in our tests the electrons' masses of 12 semiconductors were 8% off HSE06's."}, "notes": ["A carrier's mass is the harmonic mean over directions.", "The distance to the next band is the least at one k-point, among the states within 0.1 eV of the edge.", "Values are capped at 50 mₑ. A heavier mass is only rough, and the interpolation's noise can make it far too light.", "Coordinates of k are in the reciprocal axes of the conventional cell.", "The remaining notes are on the crystal's structure and ground state.", "DFT overbinds the F₃⁻ ion. In our test of the free ion, F⁻ and F₂ bind by 1.03 eV in CCSD(T), but by 1.76 in r²SCAN and 1.24 in HSE06. So a crystal that holds it can seem more stable than it is, by about that difference for each ion. In our tests on three salts of Br₃⁻ and I₃⁻, which are measured from the solid halogens, r²SCAN and HSE06 differed by under 0.1 eV, against 0.6 to 0.7 for those of F₃⁻.", "The gap of a halide in r²SCAN is typically 25 to 35% too narrow, by our tests."], "caution": "Some of these results are doubtful; see the notes after them.", "values": {"electron_mass_mₑ": 2.8, "electron_masses_by_direction_mₑ": {"in the ab plane": "over 50", "along c": 0.93}, "electron_density_of_states_mass_mₑ": 25, "effective_density_of_conduction_states_at_300_K_per_cm3": 3.2e+21, "conduction_bottom_at": "near k = (0, 0, 0.49)", "distance_to_the_next_conduction_band_eV": "over 5", "hole_mass_mₑ": 10, "hole_masses_by_direction_mₑ": {"in the ab plane": 8.8, "along c": 14}, "hole_density_of_states_mass_mₑ": 31, "effective_density_of_valence_states_at_300_K_per_cm3": 4.4e+21, "valence_top_at": "near k = (0, 0.2, 0.71)", "distance_to_the_next_valence_band_eV": 0.0}, "structure": {"cell": {"a": 5.35, "c": 9.327}, "sites": [["Cs", "3a", 0, 0, 0], ["F", "3b", 0, 0, 0.5], ["F", "6c", 0, 0, 0.3158]], "relaxed_in": "r²SCAN", "starting_structure": "a calculated one from the Alexandria database"}, "ground_state": {"method": "r²SCAN", "program": "dft", "energy_above_hull_meV_per_atom": 0, "magnetic_order": "none"}, "notes_on_the_results": {"notes": ["The conduction band comes within 0.02 eV of its bottom at a point near k = (0, 0.15, 0.5) too.", "Electrons, whose edge lies at a point near k = (0, 0, 0.49): 310 mₑ in the ab plane and 0.93 along c, with a harmonic mean of 2.79. Their band comes within 0.02 eV of that edge at a point near k = (0, 0.15, 0.5), where the gap counts as direct. Their density-of-states mass, with all bands and valleys, is 25.2 mₑ. At the edge's own wavevector, the next band lies 6.64 eV higher. Among the states within 0.1 eV of the edge, that vertical distance falls to about 6.16 eV.", "The valence band comes within 0.02 eV of its top at a point near k = (0, 0.15, 0.5) too.", "HSE06 puts the valence top at zone-boundary point k = (0, 0, 1.5), so the holes' masses may differ from these.", "With spin–orbit coupling the valence top is at Γ, so the holes' masses may differ from these."]}, "run_times": {"this_property": ["r²SCAN single point with band energies, 6 runs (4 atoms, 175 k-points): from 3 s (bands at 1 k-point) to 8 s (bands at 290 k-points) on 4 vCPUs (AMD EPYC), summing to 31 s.", "BoltzTraP2, band interpolation and Boltzmann transport (4 atoms, 6 bands, 405 irreducible k-points): 11 s on 4 vCPUs (Intel Xeon).", "Together these used 2.8 vCPU-minutes."]}}